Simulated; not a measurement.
{"formula": "BaNdAuSe2S", "space_group": "Cmcm", "property": "effective masses", "method": {"name": "r²SCAN+rVV10 without spin–orbit coupling or phonons, as the bare bands' conductivity masses, averaged over each edge's carriers at 300 K", "program": "Our DFT code and BoltzTraP2 26.3.1", "known_error": "We have no test with 4f electrons in the core, and in our tests against HSE06 with spin–orbit coupling, r²SCAN's mean masses were 8% off for the electrons of 12 semiconductors and 13% off for the holes of nine, which were mostly too light."}, "notes": ["A carrier's mass is the harmonic mean over directions.", "The distance to the next band is the least at one k-point, among the states within 0.1 eV of the edge.", "Spin–orbit coupling on its heavy atoms can change the masses markedly.", "Real 4f levels, which are left out, can lie within the gap, and then take the place of a band edge.", "Coordinates of k are in the reciprocal axes of the conventional cell.", "The remaining notes are on the crystal's structure and ground state.", "Nd is calculated as trivalent, with its 4f electrons held in the core, so their moment and levels are left out. Its PAW file is pslibrary's, regenerated with an added f projector that was set by agreement with VASP.", "The gap in r²SCAN+rVV10 is typically 20 to 30% too narrow, by our tests.", "The ground state's values with spin–orbit coupling are our DFT code's without it, plus the changes that VASP finds in r²SCAN, since our DFT code can't add it with our PAW files that hold 4f electrons in the core."], "values": {"electron_mass_mₑ": 0.74, "electron_masses_by_direction_mₑ": {"along a": 0.46, "along c": 0.99, "along b": 1.2}, "electron_density_of_states_mass_mₑ": 0.8, "effective_density_of_conduction_states_at_300_K_per_cm3": 1.8e+19, "conduction_bottom_at": "zone-boundary point k = (0, 1, 0)", "distance_to_the_next_conduction_band_eV": 0.2, "hole_mass_mₑ": 0.54, "hole_masses_by_direction_mₑ": {"along a": 0.28, "along b": 0.84, "along c": 1.3}, "hole_density_of_states_mass_mₑ": 0.61, "effective_density_of_valence_states_at_300_K_per_cm3": 1.2e+19, "valence_top_at": "Γ", "distance_to_the_next_valence_band_eV": 0.1}, "structure": {"cell": {"a": 4.242, "b": 14.008, "c": 10.633}, "sites": [["Ba", "4c", 0, 0.2593, 0.25], ["Nd", "4a", 0, 0, 0], ["Au", "4c", 0, 0.5303, 0.25], ["Se", "8f", 0, 0.3558, 0.5558], ["S", "4c", 0, 0.9244, 0.25]], "relaxed_in": "r²SCAN+rVV10", "starting_structure": "a calculated one from the Open Quantum Materials Database"}, "ground_state": {"method": "r²SCAN+rVV10", "program": "our DFT code", "energy_above_hull_meV_per_atom": 3, "magnetic_order_without_4f_moments": "none"}, "run_times": {"this_property": ["Our DFT code, r²SCAN+rVV10 single point with band energies, 6 runs (12 atoms, 48 k-points): from 6 s (bands at 42 k-points) to 34 s (bands at 320 k-points) on 16 vCPUs (Intel Xeon), summing to 2.4 min.", "BoltzTraP2, band interpolation and Boltzmann transport (12 atoms, 7 bands, 504 irreducible k-points): 10 s on 4 vCPUs (AMD EPYC).", "Together these used 39 vCPU-minutes."]}}